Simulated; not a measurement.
{"formula": "CsZr2(PO4)3", "space_group": "R-3c", "property": "spin–orbit splittings at the band edges", "method": {"name": "r²SCAN with spin–orbit coupling", "program": "dft", "known_error": "In our tests on 11 semiconductors with no atom heavier than tellurium, r²SCAN's split-off energies were typically 5% under the measured ones (in Carrier and Wei, arXiv:cond-mat/0403409), while its gaps are usually too narrow, and its spin splittings have had only one test against measurement (Sakano et al., arXiv:1205.3005)."}, "notes": ["The bands, and so the gap, were made self-consistent with spin–orbit coupling, with no atom moved.", "The crystal has an inversion, which with time reversal keeps every level twofold, so no band's spins are split.", "Coordinates of k are in the reciprocal axes of the conventional cell.", "The remaining notes are on the crystal's structure and ground state.", "The gap in r²SCAN is typically 20 to 30% too narrow, by our tests."], "values": {"r²SCAN_gap_without_the_coupling_eV": 5.19, "r²SCAN_gap_with_the_coupling_eV": 5.18, "valence_top_at": "Γ", "conduction_bottom_at": "near k = (0, 0, 0.75)", "valence_spin_splitting_meV": 0, "valence_spin_splitting_coefficient_α_eV_Å": 0, "conduction_spin_splitting_meV": 0, "conduction_spin_splitting_coefficient_α_eV_Å": 0}, "structure": {"cell": {"a": 8.619, "c": 25.093}, "sites": [["Cs", "6b", 0, 0, 0], ["Zr", "12c", 0, 0, 0.1531], ["P", "18e", 0.2823, 0, 0.25], ["O", "36f", 0.0262, 0.2051, 0.8965], ["O", "36f", 0.0674, 0.2177, 0.2032]], "relaxed_in": "r²SCAN", "starting_structure": "a measured one from the Crystallography Open Database"}, "ground_state": {"method": "r²SCAN", "program": "dft", "energy_above_hull_meV_per_atom": 0, "magnetic_order": "none"}, "notes_on_the_results": {"notes": ["Without the coupling, neither edge is a threefold level that lies clear of the other bands, so no split-off energy is given."]}, "run_times": {"this_property": ["r²SCAN+SOC single point with band energies (36 atoms, 25 k-points, with a search for the band edges over many further k-points): 28 s on 16 vCPUs (AMD EPYC)."]}}